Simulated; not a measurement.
{"what": "the O 1s and Al 2p XPS lines at a defect", "defect": "interstitial H", "place": "1.5 Å into the amorphous SiO₂ from interface 2, amorphous Al₂O₃ over amorphous SiO₂", "stack": "amorphous Al₂O₃ on amorphous SiO₂", "series": ["XPS lines: interstitial H in a stack of amorphous Al₂O₃ on amorphous SiO₂, by its depth at interface 2, amorphous Al₂O₃ over amorphous SiO₂"], "model": "The clean cell has 235 atoms and is 11.0 × 11.0 Å in the plane. It repeats 11 Å of amorphous Al₂O₃ and 13 Å of amorphous SiO₂, with no vacuum. The periodic stack has 11 Å of amorphous Al₂O₃ and 13 Å of amorphous SiO₂, with two abrupt interfaces and no hydrogen. Both glasses were melted and quenched together, with walls to keep their cations from mixing, on the learned potential NEP89, and then annealed on the learned potential PET-MAD, while a restraint kept the layers from polarising along the normal. This one was chosen from 8 that r²SCAN relaxed, by their energies, gaps, built-in fields and odd coordinations. r²SCAN aged it by keeping whichever of 140 local disturbances lowered it, and relaxed its atoms and its period at a fixed area. It is one model of many possible local structures.", "method": "XPS binding energies by ΔSCF in VASP 6.6.1, with plane waves to 420 eV and PAW potentials, in the screened hybrid HSE06, the meta-GGA r²SCAN and the GGA PBEsol, each self-consistent. A binding energy is the total energy with one core electron taken from one atom, less the ground state's, with the atoms held. The valence electrons relax about the hole. The hole is spherical and has no spin, and the other core electrons are frozen, so there are no multiplets, spin–orbit splittings, satellites or widths. The structures were relaxed beforehand in our DFT code's HSE06. The runs have the one k-point (¼, ¼, ¼). The electron leaves the cell, and the hole's periodic images are removed by this study's own solution of Komsa and Pasquarello's model, with the layers' calculated optical permittivities. That leaves a lone hole at its nearest interface, with the thick layer on each side going on for ever, and with any layer of under 8.5 Å between them as it is. No layer has free carriers. The defect has the lowest form that a search found near its site, from starts that were built by rule or proposed by learned potentials. It's named as it was built, and its bonds show what it became. Only a few of the added and near atoms have a hole. Most near ones were picked for a bond to an added atom or for the largest change of their potential in our DFT code, so they aren't typical. Each charge has the spin that a search for lower electronic states found in our DFT code, and keeps it with the hole. Of the charges that stayed at the defect, those given are up to three that HSE06 has lowest as the Fermi level crosses the gap of amorphous Al₂O₃, with the one at its top, and the neutral one of a bare O vacancy. None under −4 was tried, and those over +4 only for some impurities and added protons. The defect's own images are removed by that model too, with static permittivities, and its cell is lined up with the clean stack at the far atoms. The PAW files are Al_GW, H, O and Si_GW. VASP's warning from BRMIX comes once, as a charged cell's run starts from neutral atoms' densities, and is harmless there. Where mixing didn't settle, a run went on by direct minimisation, and any error from FEXCP is that first try's.", "known_errors": "Against measurements, this study's HSE06 values (r²SCAN's at metals) were off on average by 0.32 eV (28.4%) in 55 shifts of atoms at interfaces or defects (with the right sign in 50 of the 51 of 0.3 eV or more), 0.33 eV (12.1%) in 16 shifts between layers (with the right sign in 16 of the 16 of 0.3 eV or more) and 0.42 eV (42% of a typical shift of 1 eV) in 38 lines counted from another element's or from a metal's Fermi level. Our marks are 25% with nine right signs in ten for each of the first two groups, and 0.5 eV for the third. By those, the first misses. Without GeO₂'s values, whose miss led us to change Ge's PAW file, the first group was 0.29 eV (26.6%) off, and the first misses. 49 more measured values have no calculated one. A measured peak's assignment to a bonding is itself often inferred, and some were measured on another shell, as Ga's and Ge's 3d. Of the shifts in the first two groups, O's 12 were 0.50 eV (32.1%) off. As a test of the frozen core, HSE06's shifts between gas molecules were set against all-electron ΔSCF in PySCF: O 1s was, on average over 15 shifts, 0.02 eV (1%) off; Al 2p was, on average over 2 shifts, 0.15 eV (12%) off. In r²SCAN, a cell of twice the area moved six shifts in three clean stacks by up to 0.04 eV (4% of a shift of 1 eV), and a 4 × 4 mesh of k-points by up to 0.01. A shift between two layers includes this model's interface dipole. Its error can only be judged from the band offsets, which have the functional's own error too. Over this study's defects the size checks average 0.02, 0.03 and 0.07 eV at charges 0, ±1 and ±2 (about 9, 3 and 6% of the initial-state changes), though far-reaching forms have none. At ±3 and ±4, where few have one, the correction for the defect's images averages 0.4 eV (25%). No higher charge has one, so those are the least sure. ", "notes": ["With the defect in charge +1, 4 bonds beyond the defect's own atoms have formed or broken, so the changes include a rearrangement of the stack.", "With the defect in charge −1, O227 lies 1.3 Å from its own site in the clean stack; 6 bonds beyond the defect's own atoms have formed or broken, so the changes include a rearrangement of the stack."], "conventions": "A shift is positive where the binding energy is higher, and counts from a layer's mean line in the clean stack: O 1s and Al 2p from that of the amorphous Al₂O₃. A mean line is that of the layer's regular inner atoms, with their mean initial state and the mean screening of up to three of them. A shift's initial-state part is that of the core's Kohn–Sham level in the ground state, and its final-state part is the rest, which comes from how the hole is screened. Each binding energy is calculated as a difference from the same line in a gas, and put on an absolute scale by the measured O 1s at 539.9 eV in H₂O (as given in Huang, J. Chem. Theory Comput., 20, 7990, 2024) and Al 2p at 79.33 eV in Al(C₅H₇O₂)₃ (as given in Schaaf, Lawrence Berkeley Laboratory preprint LBL-4176, 1975, on an old scale that is probably about 0.2 eV low). A shift uses no measured value. The valence edge of amorphous Al₂O₃ is its bulk's, at the layer's middle in the clean stack, in each functional's own bands, and a crystal's includes spin–orbit coupling. Its distance from this cell's last filled level is our DFT code's, with r²SCAN's for PBEsol. A measurement from the Fermi level is higher by that level's height over the edge. An IAO charge is an atom's charge in our DFT code's intrinsic atomic orbitals, in HSE06, without the hole. Atoms keep their numbers in the clean stack. A depth counts from the plane that divides two layers, which an interface's own atoms can lie on either side of. Interface 1 is amorphous Al₂O₃ under amorphous SiO₂. Interface 2 is amorphous Al₂O₃ over amorphous SiO₂. Added atoms follow the last. A change is an atom's binding energy with the defect, less its own in the clean stack. Places in Å count from the defect's centre, with z across the layers. In the model of the images the defect is three Gaussian charges of either sign, at that centre and 4 Å above and below it, which add up to its own and are fitted to the far atoms' levels. A size check is what a cell of twice the area, relaxed again, would add to a line's initial-state part, going by the potential at that atom in our DFT code's HSE06. The values don't include it.", "mean_lines_of_the_clean_stack": [{"line": "Al 2p", "layer": "amorphous Al₂O₃", "inner_atoms": 24, "of_which_a_hole_counts_in_the_mean": 3, "shift_eV": "the zero", "Al 2p binding energy from the valence edge of amorphous Al₂O₃, eV": {"HSE06": 72.06, "r²SCAN": 72.88, "PBEsol": 73.17}, "standard_deviation_of_their_initial_state_shifts_in_PBEsol_eV": 0.43, "slope_of_the_layer's_initial_state_shifts_along_z_in_PBEsol_eV_per_nm": -0.09, "part of the line that is screening by the other layers, in the continuum model, eV": 0.03}, {"line": "O 1s", "layer": "amorphous Al₂O₃", "inner_atoms": 36, "of_which_a_hole_counts_in_the_mean": 3, "shift_eV": "the zero", "O 1s binding energy from the valence edge of amorphous Al₂O₃, eV": {"HSE06": 528.57, "r²SCAN": 529.46, "PBEsol": 529.8}, "standard_deviation_of_their_initial_state_shifts_in_PBEsol_eV": 0.51, "slope_of_the_layer's_initial_state_shifts_along_z_in_PBEsol_eV_per_nm": -0.09, "part of the line that is screening by the other layers, in the continuum model, eV": 0.03}, {"line": "O 1s", "layer": "amorphous SiO₂", "inner_atoms": 33, "of_which_a_hole_counts_in_the_mean": 3, "shift_eV": {"HSE06": 0.68, "r²SCAN": 0.68, "PBEsol": 0.68}, "O 1s binding energy from the valence edge of amorphous Al₂O₃, eV": {"HSE06": 529.25, "r²SCAN": 530.14, "PBEsol": 530.48}, "standard_deviation_of_their_initial_state_shifts_in_PBEsol_eV": 0.16, "slope_of_the_layer's_initial_state_shifts_along_z_in_PBEsol_eV_per_nm": -0.02, "part of the line that is screening by the other layers, in the continuum model, eV": -0.04}], "the_same_atoms_in_the_clean_stack": [{"atom": "O227", "place": "0.5 Å into the amorphous Al₂O₃ from interface 2", "bonds_angstrom": {"Al24": 1.768, "Al48": 1.782, "Al35": 1.85}, "bond_angles_degrees": [93, 116, 151], "iao_charge": -0.91, "O 1s shift, eV": {"HSE06": 0.8, "r²SCAN": 0.8, "PBEsol": 0.77}, "parts_of_PBEsol's_shift_eV": {"initial_state": 0.61, "final_state": 0.16}}, {"atom": "Al48", "place": "0.2 Å into the amorphous Al₂O₃ from interface 2", "bonds_angstrom": {"O91": 1.694, "O90": 1.755, "O227": 1.782, "O67": 1.809}, "iao_charge": 1.41, "Al 2p shift, eV": {"HSE06": 0.23, "r²SCAN": 0.23, "PBEsol": 0.25}, "parts_of_PBEsol's_shift_eV": {"initial_state": 0.03, "final_state": 0.22}}, {"atom": "O202", "place": "0.7 Å into the amorphous SiO₂ from interface 2", "bonds_angstrom": {"Si155": 1.623, "Al12": 1.687}, "bond_angles_degrees": [137], "iao_charge": -0.93, "O 1s shift, eV": {"HSE06": 0.22, "r²SCAN": 0.22, "PBEsol": 0.19}, "parts_of_PBEsol's_shift_eV": {"initial_state": -0.11, "final_state": 0.3}}], "with_the_defect": [{"charge": "+1", "net_spin_moment_mu_B": 0, "Fermi levels at which our DFT code's HSE06 has it lowest of the charges that stayed at the defect, in eV over the valence edge of amorphous Al₂O₃ where that layer comes nearest, in a gap of 5.44 eV": [0.0, 3.76], "place": "1.5 Å into the amorphous SiO₂ from interface 2", "new_bonds_angstrom": {"Al3–O74": 2.08, "Al35–O59": 1.82, "O227–H236": 0.98}, "broken_bonds_angstrom": {"Al35–O227": 3.8, "Al37–O197": 2.94}, "atoms_with_a_hole": [{"atom": "O227", "which": "bonded to the added H", "place": "0.5 Å into the amorphous SiO₂ from interface 2", "bonds_angstrom": {"H236": 0.977, "Al48": 1.805, "Al24": 1.812}, "bond_angles_degrees": [106, 112, 142], "iao_charge": -0.79, "O 1s shift, eV": {"HSE06": 2.81, "r²SCAN": 2.79, "PBEsol": 2.64}, "parts_of_PBEsol's_shift_eV": {"initial_state": 1.95, "final_state": 0.69}, "change_eV": {"HSE06": 2.01, "r²SCAN": 1.99, "PBEsol": 1.87}, "parts_of_PBEsol's_change_eV": {"initial_state": 1.35, "final_state": 0.52}, "size_check_eV": 0.0}, {"atom": "Al48", "which": "2.3 Å from the defect's centre", "place": "at interface 2", "bonds_angstrom": {"O91": 1.698, "O90": 1.756, "O67": 1.777, "O227": 1.805}, "iao_charge": 1.41, "Al 2p shift, eV": {"HSE06": 0.72, "r²SCAN": 0.7, "PBEsol": 0.72}, "parts_of_PBEsol's_shift_eV": {"initial_state": 0.45, "final_state": 0.27}, "change_eV": {"HSE06": 0.48, "r²SCAN": 0.47, "PBEsol": 0.47}, "parts_of_PBEsol's_change_eV": {"initial_state": 0.41, "final_state": 0.06}, "size_check_eV": 0.01}, {"atom": "O202", "which": "3.5 Å from the defect's centre", "place": "0.7 Å into the amorphous SiO₂ from interface 2", "bonds_angstrom": {"Si155": 1.636, "Al12": 1.682}, "bond_angles_degrees": [129], "iao_charge": -0.93, "O 1s shift, eV": {"HSE06": 0.43, "r²SCAN": 0.43, "PBEsol": 0.4}, "parts_of_PBEsol's_shift_eV": {"initial_state": 0.12, "final_state": 0.28}, "change_eV": {"HSE06": 0.21, "r²SCAN": 0.21, "PBEsol": 0.21}, "parts_of_PBEsol's_change_eV": {"initial_state": 0.24, "final_state": -0.03}, "size_check_eV": 0.01}], "near_atoms_angstrom": {"H236": [0.0, 0.0, 0.0], "O227": [0.2, 0.19, 0.94], "O220": [-1.12, -0.3, -1.61], "Al48": [-1.15, 1.23, 1.53], "Al24": [1.79, -0.52, 1.45], "O228": [1.88, -1.92, 0.49], "O91": [-1.19, 2.54, 0.45], "Si137": [-0.24, -0.82, -2.92], "O130": [1.27, -1.17, -2.62], "O90": [-2.7, 0.43, 1.75], "O99": [-1.5, -1.98, 2.17], "O176": [3.07, -0.2, -1.25], "Si141": [-2.74, -0.17, -1.96], "O202": [1.37, 3.14, 0.75], "O102": [3.27, 0.32, 1.27], "O79": [1.34, -1.01, 3.13], "Si153": [1.39, -3.4, 0.47]}, "PBEsol's initial-state changes of the near atoms' lines, with no hole, eV": {"O227 1s": 1.35, "O220 1s": 0.85, "Al48 2p": 0.41, "Al24 2p": 0.72, "O228 1s": 0.28, "O91 1s": 0.15, "Si137 2p": 0.55, "O130 1s": 0.49, "O90 1s": 0.23, "O99 1s": 0.61, "O176 1s": 0.5, "Si141 2p": 0.68, "O202 1s": 0.24, "O102 1s": 0.65, "O79 1s": 0.93, "Si153 2p": 0.25}}, {"charge": "−1", "net_spin_moment_mu_B": 0, "Fermi levels at which our DFT code's HSE06 has it lowest of the charges that stayed at the defect, in eV over the valence edge of amorphous Al₂O₃ where that layer comes nearest, in a gap of 5.44 eV": [3.78, 5.44], "place": "0.3 Å into the amorphous SiO₂ from interface 2", "new_bonds_angstrom": {"Al3–O74": 2.04, "Al12–O227": 1.85, "Al30–O72": 2.18, "Al48–H236": 1.62, "Al51–O234": 2.11}, "broken_bonds_angstrom": {"Al37–O197": 2.79, "Al48–O227": 2.76}, "atoms_with_a_hole": [{"atom": "O227", "which": "2.5 Å from the defect's centre", "place": "0.7 Å into the amorphous Al₂O₃ from interface 2", "bonds_angstrom": {"Al24": 1.781, "Al35": 1.792, "Al12": 1.848}, "bond_angles_degrees": [94, 122, 142], "iao_charge": -0.91, "O 1s shift, eV": {"HSE06": -0.74, "r²SCAN": -0.74, "PBEsol": -0.69}, "parts_of_PBEsol's_shift_eV": {"initial_state": -0.74, "final_state": 0.05}, "change_eV": {"HSE06": -1.55, "r²SCAN": -1.54, "PBEsol": -1.46}, "parts_of_PBEsol's_change_eV": {"initial_state": -1.35, "final_state": -0.11}, "size_check_eV": 0.08}, {"atom": "Al48", "which": "bonded to the added H", "place": "at interface 2", "bonds_angstrom": {"H236": 1.62, "O91": 1.709, "O90": 1.778, "O67": 1.815}, "iao_charge": 1.24, "Al 2p shift, eV": {"HSE06": -1.01, "r²SCAN": -1.01, "PBEsol": -0.93}, "parts_of_PBEsol's_shift_eV": {"initial_state": -0.96, "final_state": 0.03}, "change_eV": {"HSE06": -1.24, "r²SCAN": -1.23, "PBEsol": -1.19}, "parts_of_PBEsol's_change_eV": {"initial_state": -0.99, "final_state": -0.2}, "size_check_eV": 0.07}, {"atom": "O202", "which": "4.0 Å from the defect's centre", "place": "0.8 Å into the amorphous SiO₂ from interface 2", "bonds_angstrom": {"Si155": 1.614, "Al12": 1.716}, "bond_angles_degrees": [122], "iao_charge": -0.94, "O 1s shift, eV": {"HSE06": -1.13, "r²SCAN": -1.12, "PBEsol": -1.09}, "parts_of_PBEsol's_shift_eV": {"initial_state": -1.39, "final_state": 0.3}, "change_eV": {"HSE06": -1.35, "r²SCAN": -1.34, "PBEsol": -1.28}, "parts_of_PBEsol's_change_eV": {"initial_state": -1.28, "final_state": 0.0}, "size_check_eV": 0.26}], "near_atoms_angstrom": {"H236": [0.0, 0.0, 0.0], "Al48": [-0.97, 1.26, 0.3], "Al24": [2.0, -0.19, 0.4], "O227": [1.68, 1.45, 1.04], "O228": [1.77, -1.55, -0.69], "O99": [-1.46, -1.94, 0.97], "O79": [1.51, -0.99, 1.99], "O90": [-2.6, 0.58, 0.51], "Al5": [0.12, -2.05, 1.8], "O91": [-0.81, 2.57, -0.79], "O67": [-0.76, 1.85, 2.0], "O220": [-1.05, -0.55, -2.99], "Al35": [0.86, 1.69, 2.62], "Al3": [-3.1, -1.06, 1.12], "O100": [0.5, -3.38, 0.58], "Si153": [1.53, -3.11, -0.7], "O102": [3.72, 0.06, 0.13], "O202": [1.62, 3.64, -0.53]}, "PBEsol's initial-state changes of the near atoms' lines, with no hole, eV": {"Al48 2p": -0.99, "Al24 2p": -0.42, "O227 1s": -1.35, "O228 1s": -0.78, "O99 1s": -0.39, "O79 1s": -0.41, "O90 1s": -1.0, "Al5 2p": -0.41, "O91 1s": -0.92, "O67 1s": -0.61, "O220 1s": -0.38, "Al35 2p": -0.76, "Al3 2p": -0.28, "O100 1s": -0.46, "Si153 2p": -0.59, "O102 1s": -0.82}}], "agreement_of_the_functionals_on_the_changes": {"margin": 0.1, "all methods": {"on_each_atom's_sign": {"agree": 6, "disagree": 0}, "on_each_pair's_order": {"agree": 14, "disagree": 0, "too_close_to_tell": 1}}, "r²SCAN against HSE06": {"on_each_atom's_sign": {"agree": 6, "disagree": 0}, "on_each_pair's_order": {"agree": 15, "disagree": 0}, "mean_difference": 0.0, "mean_absolute_difference_as_percent_of_the_mean_size": 0.9, "mean_absolute_difference_in_changes_between_atoms_as_percent_of_their_mean_size": 0.9}, "PBEsol against HSE06": {"on_each_atom's_sign": {"agree": 6, "disagree": 0}, "on_each_pair's_order": {"agree": 14, "disagree": 0, "too_close_to_tell": 1}, "mean_difference": 0.01, "mean_absolute_difference_as_percent_of_the_mean_size": 5.3, "mean_absolute_difference_in_changes_between_atoms_as_percent_of_their_mean_size": 5.8}}, "median minutes for one hole on 32 CPUs, with each functional starting from the last one's orbitals": {"PBEsol": 2.9, "r²SCAN": 3.2, "HSE06": 13.5}, "run_times": ["single points of the ground state in VASP, in PBEsol, then r²SCAN, then HSE06, 3 runs (235 to 236 atoms): 1,520 to 1,956 s each on 32 vCPUs (AMD EPYC, Intel Xeon).", "single points with a core hole in VASP, in PBEsol, then r²SCAN, then HSE06, 18 runs (235 to 236 atoms): 717 to 2,005 s each on 32 vCPUs (AMD EPYC, Intel Xeon)."]}